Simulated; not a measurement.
{"formula": "Ta2Co3Ge", "space_group": "P6_3/mmc", "property": "electric field gradients and quadrupole couplings", "method": {"name": "r²SCAN", "program": "dft", "known_error": "In our tests on 74 crystals, none a known magnet or with a U, 83 quadrupole couplings lay typically 10% from the measured ones, but small ones can be far off, and in four salts with nearly degenerate d orbitals Fe's Mössbauer splittings were mostly 1.6 to 3 times too large."}, "notes": ["The gradients are for atoms at rest. Vzz is the tensor's principal value of largest size. A coupling is the size of eQVzz/h, for the isotope's tabulated quadrupole moment Q (Stone, IAEA, INDC(NDS)-0833, 2021).", "Spin–orbit coupling is left out, which can move the gradients at and beside Ta. In our tests it moved some heavy elements' by next to nothing, and Bi's in Bi₂Se₃ by over half.", "The remaining notes are on the crystal's structure and ground state.", "r²SCAN puts the magnetic metals Cr, Fe and Co too low in energy beside many of their compounds, so one that has been made can seem unstable, most of all where that element is among its competing phases.", "r²SCAN can give a metal moments that are too large, or that the real one lacks, and can choose the wrong order."], "caution": "Some of these results are doubtful; see the notes after them.", "values": {"sites": {"Ta": {"Vzz_1e21_V_per_m2": -6.45, "asymmetry": 0.13, "isotope": "181Ta", "quadrupole_coupling_size_MHz": 494, "highest_NQR_line_MHz": 106}, "Co": {"Vzz_1e21_V_per_m2": 1.37, "asymmetry": 0.61, "isotope": "59Co", "quadrupole_coupling_size_MHz": 13.9, "highest_NQR_line_MHz": 2.87}, "Ge": {"Vzz_1e21_V_per_m2": -4.65, "asymmetry": 0.0, "isotope": "73Ge", "quadrupole_coupling_size_MHz": 22.0, "highest_NQR_line_MHz": 3.67}}}, "structure": {"cell": {"a": 4.85, "c": 7.624}, "sites": [["Ta", "4f", "1/3", "2/3", 0.0603], ["Co", "6h", 0.8287, 0.6574, 0.25], ["Ge", "2a", 0, 0, 0]], "relaxed_in": "r²SCAN", "starting_structure": "a calculated one from the Materials Project"}, "ground_state": {"method": "r²SCAN", "program": "dft", "energy_above_hull_meV_per_atom": 77, "magnetic_order": "antiferromagnetic"}, "notes_on_the_results": {"notes": ["By Löwdin's projections, Co's d orbitals hold 7.84 electrons, and dxy + dx²−y² − (dxz + dyz)/2 − dz² is +0.06, with z along the axis of Vzz. These counts move charge from anions to cations, so they compare only between sites with like neighbours, and to about 0.03 electron. A positive imbalance makes Vzz more positive, but uneven p orbitals, which aren't counted, often outweigh it.", "At Ta and Ge, a coarser mesh of k-points may change the gradient by up to a quarter, or by 0.04 × 10²¹ V/m² where it is small.", "The gradients are those of the magnetic state, whose order, uneven filling of the orbitals or slight distortion can give a site a gradient or an asymmetry that the structure's symmetry forbids. Where it makes a site's atoms differ, the largest is given. Vzz runs from −1.21 to +1.37 at Co. An NQR line leaves out the hyperfine field of that order, which would split it."]}, "run_times": {"this_property": ["r²SCAN single point with electric field gradients, 2 runs (24 atoms, spin-polarised): 2.9 min (300 k-points) and 4.4 min (600 k-points) on 16 vCPUs (AMD EPYC).", "r²SCAN single point (24 atoms, 350 k-points, spin-polarised): 4.0 min on 16 vCPUs (AMD EPYC).", "Together these used 3.0 vCPU-hours."]}}